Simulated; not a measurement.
{"formula": "K2MgH4", "space_group": "I4/mmm", "property": "point defect", "of": {"defect": "Sc on Mg's site"}, "method": {"name": "r²SCAN supercell at one k-point, searched from several starting structures in PBEsol, corrected for its size, and set against HSE06's band edges", "program": "VASP 6.6.1, with our DFT code for the band edges and the permittivity, and pydefect 0.10.1 for the correction"}, "notes": ["Charges from +1 to −3 were calculated, in a supercell of 63 atoms whose images lie 10.9 Å apart. There, at one mean-value k-point, away from Γ, VASP relaxed 20 defect structures with PBEsol, and then, with r²SCAN, the best at each charge that the defect held. A relaxation stops, often at its first step in the second functional, once it is predicted to gain under 4 meV more in the first or 8 meV in the second, and that gain is counted. One that runs out of steps may have up to 50 meV left. The size correction (after Kumagai and Oba) uses a static permittivity of 6.4 to 7.6 by axis.", "Where Sc has a partly filled d or f shell, its levels are less sure, since r²SCAN misplaces such a shell.", "Each charge's spin was chosen at a k-point that splits degenerate levels, and in PBEsol unless another came close there, so a higher one may be the true one. Only the nearest neighbours are listed, so longer bonds may be left out. HSE06 often makes so wide a gap too narrow, by a few tenths of an eV or, in the widest, by over 2 eV, so levels may lie further from one edge or both than is given, and one just inside the true gap may be missed. The edges' error also passes into the formation energies of charged states, and of those with a shallow or localised carrier.", "The remaining notes are on the crystal's structure and ground state.", "The gap in r²SCAN is typically 20 to 30% too narrow, by our tests."], "caution": "Some of these results are doubtful; see the notes after them.", "values": {"host_band_gap_eV": 4.51, "stable_charges": [1, 0, -1], "transition_levels": [{"charges": "+1/0", "above_valence_band_eV": 2.89, "below_conduction_band_eV": 1.62}, {"charges": "0/-1", "above_valence_band_eV": 4.33, "below_conduction_band_eV": 0.19}], "formation_energy_with_fermi_level_at_valence_band_top_eV": {"+1": -1.55, "0": 1.34, "-1": 5.67, "-2": 10.86}, "formation_energy_with_fermi_level_in_mid_gap_eV": 0.71, "growth_for_these_energies": {"chemical_potentials_from_elements_at_0_K_eV": {"Sc": -1.02, "Mg": 0.0}, "in_equilibrium_with": ["elemental K", "elemental Mg", "solid ScH₂ from the Materials Project"]}, "unpaired_electrons": {"+1": 0, "0": 1, "-1": 2}, "capture_of_a_carrier": {"charge_before": 0, "captures": "hole", "zero_phonon_line_eV": 2.89, "relaxation_energy_eV": 0.72, "mean_phonon_energy_meV": 141, "huang_rhys_factor": 5.1, "classical_barrier_to_nonradiative_capture_eV": 1.62, "emission_peak_if_radiative_eV": 2.17, "emission_width_at_300_K_eV": 0.76}}, "structure": {"cell": {"a": 4.009, "c": 13.529}, "sites": [["K", "4e", 0, 0, 0.3558], ["Mg", "2a", 0, 0, 0], ["H", "4c", 0, 0.5, 0], ["H", "4e", 0, 0, 0.1479]], "relaxed_in": "r²SCAN", "starting_structure": "a measured one, of the deuterated compound, from the Crystallography Open Database"}, "ground_state": {"method": "r²SCAN", "program": "our DFT code", "energy_above_hull_meV_per_atom": 0, "magnetic_order": "none"}, "notes_on_the_results": {"notes": ["Aligned by the mean electrostatic potential, HSE06's valence-band top lies 0.38 eV below r²SCAN's, and its conduction-band bottom 0.13 eV above r²SCAN's, whose gap is 4.00 eV with the supercell's settings. Unless it is said below, a deep level stays put while those edges move, so its depth changes by that edge's shift.", "At a charge of +1, it has 6 H at 1.98 Å, where Mg had 6 H at 2.00 Å. At a charge of 0, with one unpaired electron and 80% of the atoms' spin on one Sc, it has 6 H at 2.05 to 2.11 Å, where Mg had 6 H at 2.00 Å. At a charge of −1, with two unpaired electrons and 64% of the atoms' spin on one Sc, it has 6 H at 2.08 to 2.14 Å, where Mg had 6 H at 2.00 Å.", "By these energies the crystal can't form from H₂ at 1000 K and 1 bar (−0.71 eV for H), so the growth that needs the least of that gas is taken, whether or not it is the best.", "At a charge of 0 the defect can capture a hole from the valence-band top, which frees 2.89 eV. The atoms then move, by 1.3 amu^½ Å in mass-weighted distance, and give 0.72 eV to phonons, so the emission peaks at 2.17 eV. Of that relaxation, 0.38 eV is the correction for the cell's size, mostly for the ions' polarisation beyond it. The motion and its forces are only those within the cell. By the forces that set off that motion, the phonons' mean energy is 141 meV, and so the Huang–Rhys factor is 5.1. That makes the band 0.75 eV wide at half its height in the cold, and 0.76 eV at 300 K. The two states' parabolas cross 1.6 eV up, which is the classical barrier to capture without light. Any error in HSE06's gap passes into these energies. Stiff modes rule the phonons' mean energy, so the Huang–Rhys factor is a lower bound. The hole is taken from its band's edge, though by this method it first traps itself in this crystal, by 0.43 eV, which would lower the zero-phonon line by as much. In our tests in GaN, this method's emission peaks were 0.15 to 0.9 eV too low.", "With the Fermi level at the valence-band top, the formation energy is 16.81 eV at a charge of −3. By these runs that charge is never stable, and in a larger cell the defect may not keep it.", "With the Fermi level less than 1.55 eV above the valence-band top its energy is below zero, so it would form until it had pushed the Fermi level back."], "on_the_method": {"known_error": "Twenty donors' levels were 0.15 eV from measured ones on average, but the seven deeper than 0.1 eV were 0.4 off and the worst 1.4; formation energies were 0.5 eV off for Schottky and Frenkel pairs, nearly all in halides, and a like calculation of neutral oxygen vacancies was 0.8 eV off."}}, "run_times": {"this_property": ["Our DFT code, r²SCAN single point (7 atoms, 100 k-points): 4 s on 4 vCPUs (AMD EPYC).", "Our DFT code, HSE06 single point with band energies (7 atoms, 75 k-points, bands at 5 k-points): 17 s on 16 vCPUs (AMD EPYC).", "Our DFT code, r²SCAN single point with band energies (7 atoms, 147 k-points, bands at 4 k-points): 4 s on 4 vCPUs (AMD EPYC).", "Our DFT code, r²SCAN DFPT Γ-point phonons, permittivity and Born charges with their ground state (7 atoms, 100 k-points, further k-points of its own for the field's response): 17 s on 4 vCPUs (AMD EPYC).", "pydefect, finite-size charge corrections, 25 runs: 2 to 4 s each on 4 vCPUs, summing to 64 s.", "Its runs, timed or not, include those on the perfect crystal, and any on an element, but not those behind its hull of competing phases."]}}